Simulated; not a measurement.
{"fragment": "H2O", "formula": "H2O", "covered_by": "O*, 12 in the cell, or 8.9 a nm²", "face": "Ru(10-15)", "about": "Part of a network of reactions for the thermal atomic layer deposition of Ru on itself. The slab was cut from the crystal at rev-vdW-DF2's lattice (a = 2.711, c = 4.276 Å), and is 7.2 Å thick, with its lowest 50% of atoms held. It has narrow (0001) terraces, between steps of both close-packed sorts. In rev-vdW-DF2's tests of this slab with Cl, CO and an adatom, a finer k-mesh than the energies' moved an energy of adsorption by up to 0.01 eV (0.6%), a wider cell (where the site was the same) by 0.01 eV (0.6%), and more held layers by 0.13 eV (7.0%), where the percentages are of those energies' mean size.", "method": "Plane-wave PAW DFT in our DFT code. rev-vdW-DF2 made the structures and vibrations, from starts that learned potentials proposed, and r²SCAN+rVV10, optB88-vdW and RPBE are single points on those structures. optB88-vdW is close kin to rev-vdW-DF2, so their agreement shows little. RPBE has no dispersion, so it binds large fragments too weakly, to the slab and to each other. A star marks what is adsorbed. Energies are electronic, with no zero-point energy unless they say so. PET-MAD ran with D3 dispersion. The slab is Ru80, with its lowest 40 atoms held, in a cell of 1.35 nm² by 22.5 Å, with a dipole correction. Its k-mesh is 2×2 shifted for structures and 3×3 for energies, which are extrapolated from a Gaussian smearing of 0.2 eV. Each energy had a search for lower electronic states. rev-vdW-DF2's also tested for a magnet, and the other methods have spin only where it found one. In a bond or a structure the slab's atoms are marked (s) and the layer's (l), and z is from the slab's highest atom under the layer alone. Atoms count as bonded within 1.22 times the sum of their covalent radii plus 0.1 Å, and hollows of different stacking aren't told apart. Wavenumbers are with the slab held still, so by the reduced mass the stretch of a bond to one of its atoms is too low, by up to about half where that atom is much the lighter. The layer is held still too, so the stretch of a heavy atom's bond to one of its light atoms can be several times too low. The layer's copies are spectators, and whatever the equation names is added to them. Every structure has that same count, which stay whole on the slab but are arranged anew, and its energy is taken against the layer alone, as its own search arranged it, which needn't be the lowest way. What is added can squeeze the spectators into the rest of a small cell, which can cost more than on a wide face at this coverage. Only a metal atom that is added, bare or in a complex, may bond to spectators, and not if one of its ligands is their like. Any other bond to one counts as another species, and so as another step. Whether such a layer would form, or last at a process's temperature, isn't tested here.", "the_layer_alone_in_rev-vdW-DF2": {"copies_by_their_bonds": {"O to 3 Ru": 8, "O to 2 Ru": 4}}, "known_errors": ["Against 9 binding energies of H, O and small molecules on Ru, Rh and Ir, derived from measurements, the mean absolute error was 0.33 eV (29% of the mean size) in rev-vdW-DF2, 0.49 (43%) in r²SCAN+rVV10, 0.33 (29%) in optB88-vdW and 0.29 (25%) in RPBE. In rev-vdW-DF2, all of them were too strong. RPBE's error is mostly that of NH₃ and two alkanes, which it binds too weakly or not at all. In rev-vdW-DF2, 7 differences between them of over 0.2 eV (0.61 on average) were 25% off, and 100% had the right sign. So rev-vdW-DF2 missed our pass mark (0.2 eV and 25%, with differences under 50% off and 85% right in sign). Trends between faces are barely tested. No measured case had a halogen, a precursor or a large ligand, or was on Mo or a compound.", "That check is of clean faces. Among spectators only two values were checked, water's binding among O on Ru and CO's barrier to burning among O on Rh (with 0.44 of a layer, against the measured 0.5), and the mean absolute error was 0.18 eV (20% of the mean size) in rev-vdW-DF2, 0.33 (37%) in r²SCAN+rVV10, 0.18 (21%) in optB88-vdW and 0.27 (30%) in RPBE. These are too few for a pass.", "A lower arrangement may exist. A fragment that is no step's reactant has seldom had such a start.", "Of 161 random states and tops on covered faces, a search twice as long from another seed found one lower by over 0.1 eV for 29 (18%), by 1.12 eV at most, and only a higher one for 25. It found one for 1 of the 2 that had none.", "In 14 random cases with no spin in the narrower cells, VASP's r²SCAN+rVV10 gave the saddles' heights over their two ends within 0.008 eV of this program's on average (1.0% of their mean size), and 0.04 eV at worst."], "search": "The learned potential PET-MAD relaxed 64 starts, and then 32 changes to the lowest. Another learned potential relaxed the lowest again. DFT relaxed 4 of the proposed structures.", "reaction": "H2O(g) → H2O*", "its_energy_eV": {"covered": {"rev-vdW-DF2": -0.97, "r²SCAN+rVV10": -1.08, "optB88-vdW": -1.03, "RPBE": -0.44, "range": "0.64 eV, 73% of their mean size (0.11 eV without RPBE)", "signs": "agree"}, "clean": {"rev-vdW-DF2": -0.84, "r²SCAN+rVV10": -1.0, "optB88-vdW": -0.83, "RPBE": -0.41}}, "rise_from_the_clean_face_eV": {"rev-vdW-DF2": -0.14, "r²SCAN+rVV10": -0.08, "optB88-vdW": -0.21, "RPBE": -0.03, "range": "0.18 eV, 157% of their mean size (0.13 eV without RPBE)", "signs": "too near zero to tell"}, "in_rev-vdW-DF2": {"bonded": "O to 1 Ru", "bonded_on_the_clean_face": "O to 1 Ru", "bonds_to_the_slab_Å": {"O1–Ru(s)": [2.17]}, "own_bonds_Å": {"O1–H2": 1.0, "O1–H3": 0.99}, "bader_charge_e": 0.11, "bader_charges_e": {"O1": -1.12, "H2": 0.61, "H3": 0.61}, "work_function_eV": {"the_layer_alone": 6.38, "with_it": 6.25}, "wavenumbers_cm-1": "161 233 328 524 658 820 1495 3227 3314", "to_the_nearest_spectators_Å": ["H2–O(l) 1.82", "H3–O(l) 1.92", "O1–O(l) 3.14"], "structure_Å": "O1 0.00 0.00 1.05; H2 -0.84 0.03 1.59; H3 0.64 0.70 1.35; Ru(s) -0.59 -0.06 -1.03; O(l) -2.61 -0.27 1.29; O(l) 2.34 1.59 1.29; O(l) -1.31 -2.84 0.74"}, "run_times": ["a search for a fragment's layers with the learned potential PET-MAD (112 atoms): 3,385 s on 16 vCPUs (AMD EPYC).", "anneals by molecular dynamics, and relaxations with a learned potential, and not DFT (92 atoms): 122 s on one shared H100.", "relaxations with a learned potential, and not DFT, 2 runs (92 to 95 atoms): 1 to 2 s each on one shared H100.", "rev-vdW-DF2 relaxation of a slab in our DFT code, 9 runs (92 to 95 atoms): 61 to 317 s each on 16 vCPUs (AMD EPYC, Intel Xeon).", "rev-vdW-DF2 single point on a slab in our DFT code, with a search for lower electronic states, 3 runs (92 to 95 atoms): 49 to 852 s each on 16 vCPUs (AMD EPYC, Intel Xeon).", "a search for a fragment's poses with the learned potential PET-MAD (83 atoms): 184 s on 16 vCPUs (AMD EPYC).", "a search for a fragment's poses among spectators with the learned potential PET-MAD (95 atoms): 299 s on 16 vCPUs (AMD EPYC).", "r²SCAN+rVV10 single point on a slab in our DFT code, with a search for lower electronic states, 2 runs (92 to 95 atoms): 191 to 301 s each on 16 vCPUs (AMD EPYC).", "optB88-vdW single point on a slab in our DFT code, with a search for lower electronic states, 2 runs (92 to 95 atoms): 114 to 141 s each on 16 vCPUs (AMD EPYC, Intel Xeon).", "RPBE single point on a slab in our DFT code, with a search for lower electronic states, 2 runs (92 to 95 atoms): 83 to 165 s each on 16 vCPUs (AMD EPYC, Intel Xeon).", "rev-vdW-DF2 force constants of an adsorbate by finite differences in our DFT code (95 atoms): 511 s on 16 vCPUs (AMD EPYC)."]}